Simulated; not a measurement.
{"formula": "TlCu(SO4)(OH)", "space_group": "P2_1/m", "property": "magnetic ground state among collinear orders", "method": {"name": "r²SCAN+U+rVV10 (U = 3 eV on Cu)", "program": "dft", "known_error": "It can choose the wrong order, or give one to a crystal that really has none, and on three antiferromagnets of divalent Cu in our tests, r²SCAN with a U made the strongest coupling 1.3 to 1.9 times the measured one. Its competing phases and elements may have used one too. Put on one zero, their energies agreed within 0.13 meV per atom in nine of ten, but about one magnetic run in fifty ended in another state."}, "notes": ["The moments are spins alone, and a site's is that within a sphere whose radius is about 0.4 of its atom's shortest bond.", "A label such as O1 counts that element's sites, in the structure's order.", "The values with spin–orbit coupling rest on a further run, with no atom moved and the spins started along c. All the others leave it out.", "In our tests on ten oxides and oxychlorides of divalent Cu, the gap in r²SCAN with a U missed measured ones by 0.4 eV on average, and was from 1.0 too narrow to 0.4 too wide.", "Where Cu is beyond divalent, the gap and the moments can be false: r²SCAN with a U gave both to LaCuO₃, whose films are paramagnetic metals (Wang et al., arXiv:2504.07369, 2025)."], "caution": "Some of these results are doubtful; see the notes after them.", "structure": {"cell": {"a": 4.436, "b": 5.825, "c": 8.741, "beta": 94.59}, "sites": [["Tl", "2e", 0.1134, 0.25, 0.3962], ["Cu", "2a", 0, 0, 0], ["H", "2e", 0.4086, 0.25, 0.1041], ["S", "2e", 0.4816, 0.25, 0.7762], ["O", "2e", 0.1907, 0.25, 0.1088], ["O", "2e", 0.6508, 0.25, 0.639], ["O", "2e", 0.7047, 0.25, 0.9203], ["O", "4f", 0.2979, 0.0402, 0.7856]], "relaxed_in": "r²SCAN+U+rVV10 (U = 3 eV on Cu)", "starting_structure": "a measured one from the Crystallography Open Database"}, "values": {"magnetic_order": "ferromagnetic", "kind_of_order_is_decided_in_this_method": false, "net_moment_μB_per_formula_unit": 1.0, "magnetisation_T": 0.1, "site_moments_μB": {"Cu": 0.74, "O1": 0.06, "O3": 0.07}, "with_spin_orbit": {"sizes_of_spin_moments_μB": {"Cu": 0.74}, "net_spin_moment_μB_per_formula_unit": 1.0}, "without_it_on_the_same_k_points": {"sizes_of_spin_moments_μB": {"Cu": 0.74}, "net_spin_moment_μB_per_formula_unit": 1.0}, "list_of_orders": [{"order": "spins opposed in none of the Cu–Cu pairs at 2.91 Å, none at 4.44 Å and all at 8.74 Å", "energy_meV_per_magnetic_atom": 0.0}, {"order": "parallel spins", "energy_meV_per_magnetic_atom": 0}, {"order": "spins opposed in none of the Cu–Cu pairs at 2.91 Å, all at 4.44 Å and all at 8.74 Å", "energy_meV_per_magnetic_atom": 0.1}, {"order": "spins opposed in none of the Cu–Cu pairs at 2.91 Å, all at 4.44 Å and none at 8.74 Å", "energy_meV_per_magnetic_atom": 0.1}, {"order": "spins opposed in all of the Cu–Cu pairs at 2.91 Å, all at 4.44 Å and none at 8.74 Å", "energy_meV_per_magnetic_atom": 2.5}]}, "ground_state": {"method": "r²SCAN+U+rVV10", "program": "dft", "energy_above_hull_meV_per_atom": 0}, "notes_on_the_results": {"notes": ["By their coarse meshes of k-points, the list's energies can be several meV off.", "The magnetic order is undecided, since the lowest states are too close to rank with confidence. One of them has opposed spins and no net moment, and the values are for another.", "This is the lowest state found from 13 collinear starts. The list's distances and energies, per Cu, are from rougher runs with fewer k-points, on the structure relaxed from parallel spins. With the full k-points, and relaxed only where that promised a gain, the best other state lies within 0.1 meV per Cu of it. The list leaves out further states, from +0.8 up.", "The electrons with a U may settle in several states, and this is the lowest that a search found in this cell."]}}